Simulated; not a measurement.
{"formula": "Sc3TaFe8", "space_group": "R3m", "property": "magnetocrystalline anisotropy and orbital moments", "method": {"name": "r²SCAN with spin–orbit coupling, in the projected form, by second variation, summed by tetrahedra, without the spins' canting", "program": "dft", "known_error": "On 20 ferromagnetic metals in our tests, given their measured structures and orders, it had the measured easy direction for 16 and the anisotropy constant within a factor of two for 10, but another order can reverse its sign. r²SCAN has no unique form for spins that can tilt. On 60 random magnets with small cells, in the DFT code but with smearing, older PAW data and coarser k-meshes, the spin–orbit part in its multicollinear form, which we trust less, differed from the projected form's by a median of 21%, and had the other sign for 6."}, "notes": ["The anisotropy field is 2K/M, the magnetic hardness is √(K/μ₀M²), and the bound on the energy product is for a coercivity as large as that field.", "With so heavy an element, second variation can be a third off a self-consistent result.", "The anisotropy is for 0 K, and includes the dipolar energy. We haven't tested the orbital moments against measurements.", "An element's sites are numbered as they come in the structure.", "The remaining notes are on the crystal's structure and ground state.", "The magnetic orders were compared without spin–orbit coupling, which is strong on Ta, and can change which is lowest.", "r²SCAN can give a metal moments that are too large, or that the real one lacks, and can choose the wrong order."], "values": {"anisotropy_constant_MJ_per_m3": 1.33, "anisotropy_energy_meV_per_magnetic_atom": 0.18, "easy_axis": "c", "direction_is_clear_of_the_k_point_error": true, "anisotropy_field_T": 3.5, "magnetic_hardness_parameter": 1.34, "bound_on_the_energy_product_kJ_per_m3": 184, "spin_magnetisation_T": 0.96, "orbital_moments_μB": {"spins along c": {"Sc1": -0.015, "Sc2": -0.003, "Sc3": 0.005, "Ta": -0.022, "Fe1": 0.057, "Fe2": 0.037, "Fe3": 0.049, "Fe4": 0.041}, "spins along a": {"Sc1": -0.004, "Sc2": 0.0, "Sc3": -0.009, "Ta": -0.031, "Fe1": 0.044, "Fe2": 0.046, "Fe3": 0.046, "Fe4": 0.045}}}, "structure": {"cell": {"a": 4.941, "c": 24.219}, "sites": [["Sc", "3a", 0, 0, 0], ["Sc", "3a", 0, 0, 0.125], ["Sc", "3a", 0, 0, 0.4997], ["Ta", "3a", 0, 0, 0.6246], ["Fe", "3a", 0, 0, 0.3122], ["Fe", "3a", 0, 0, 0.8123], ["Fe", "9b", 0.1658, 0.8342, 0.897], ["Fe", "9b", 0.1674, 0.8326, 0.3942]], "relaxed_in": "r²SCAN", "starting_structure": "a calculated one from the Alexandria database"}, "ground_state": {"method": "r²SCAN", "program": "dft", "energy_above_hull_meV_per_atom": 0, "magnetic_order": "ferrimagnetic"}, "notes_on_the_results": {"notes": ["Spin–orbit coupling is added to the collinear state by second variation. In r²SCAN the spin moments within atomic spheres are Sc1 −0.57, Sc2 −0.68, Sc3 −0.64, Ta −0.95, Fe1 2.46, Fe2 2.52, Fe3 2.47, Fe4 2.47 μB. The magnetic atoms are taken to be those of Fe1, Fe2, Fe3 and Fe4.", "The easy axis is c. Spins at right angles to it, along a, cost 0.177 meV per magnetic atom more, so K = 1.33 MJ/m³, to within about 0.05 from the k-points and how they are summed.", "In meV per magnetic atom, the energy along a less that along c is made of +0.174 from spin–orbit coupling in second variation with smearing, +0.003 from removing the smearing and +0.000 from the dipolar fields between the atoms (without a sample's shape). Half the change in each element's spin–orbit energy is Sc +0.001, Ta +0.155, Fe +0.018. That splits what two elements cause together equally between them, and would add up to the first part if second order were exact.", "Orbital moments are means over a site's atoms, projected on orthogonalised (Löwdin) atomic orbitals, in second variation, and positive where parallel to the atom's spin.", "The dipolar part is summed over the spin density of the run without spin–orbit coupling. It leaves out each atom's field on itself, taking an atom to be all the points that lie nearest to it.", "In its projected form, r²SCAN sees the spin density only along the direction that is being tested, so a tilt of the spins away from that direction has no exchange field. Symmetry lets the spins cant when they lie along some of these directions. The projected form leaves out the energy of that canting, which can exceed the whole anisotropy, and reverse its sign.", "The finest k-mesh has 2,048 points. The directions' energies are summed on it by tetrahedra, which have no smearing but converge more slowly with the k-mesh. The density, the spin and orbital moments and the elements' shares have a Gaussian smearing of 0.1 eV. The PAW data and the cutoff, of 561 eV, are the defaults of the DFT code."]}, "run_times": {"this_property": ["r²SCAN single point (12 atoms, 256 k-points, spin-polarised): 34 s on 4 vCPUs (Intel Xeon).", "NumPy and SciPy, dipolar sum over the spin density: 5 s on 4 vCPUs (Intel Xeon).", "r²SCAN single point with force-theorem magnetic anisotropy, continued from the converged state (12 atoms, 256 k-points, 2,048-point k-mesh for the non-self-consistent bands, spin-polarised): 7.2 min on 4 vCPUs (Intel Xeon).", "Together these used 31 vCPU-minutes."]}}